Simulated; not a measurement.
{"formula": "Ti2TaB6", "space_group": "P6/mmm", "property": "orbital make-up of the electronic states", "method": {"name": "r²SCAN, with Löwdin's projections of the states", "program": "our DFT code", "known_error": "In our tests on 61 crystals, our DFT code and VASP agreed within 0.05 eV on a centre and 1 point on a share nine times in ten, but another choice of orbitals often changes a share by 10 to 60% of itself, and typically moves a centre by 0.1 eV, or by 0.3 for an early metal's d and 0.7 for a metal's p."}, "notes": ["Our DFT code projects the states on free atoms' orbitals, made orthogonal by Löwdin's method, and our own script averages over energy, so counts and shares are approximate.", "A shell's centre is the mean energy of the middle 80% of its filled states, over all its element's atoms, and its marks are the means around their 10% and 90% points. Its count includes its share of the bonds, so a formally empty shell has one too.", "Energies are from the Fermi level, and states are counted down to −17 eV. A shell may have gaps between its marks, so its centre is a mean and needn't be a level. Weight in a distant band can pull a mark far out, and the centre too.", "Densities of states are of both spins, and are converged to about 5%, except beside narrow peaks and in dips. Those at the Fermi level are averaged over about 0.1 eV, so beside a steep edge they take in its tail.", "The rest of the states lies in shells that aren't named, such as most elements' outer s, or in no orbital, as between the atoms. Most metals' empty p shells aren't projected on, so their neighbours' counts and shares take in part of that weight.", "These states are calculated without spin–orbit coupling, which would split Ta 5d."], "values": {"filled_shells": {"Ti 3d": {"electrons_per_atom": 2.9, "centre_eV": -3.61, "lower_mark_eV": -8.5, "upper_mark_eV": -0.8}, "Ta 5d": {"electrons_per_atom": 3.9, "centre_eV": -4.84, "lower_mark_eV": -10.4, "upper_mark_eV": -1.5}, "B 2p": {"electrons_per_atom": 2.6, "centre_eV": -5.96, "lower_mark_eV": -10.7, "upper_mark_eV": -3.2}}, "states_at_the_fermi_level_per_eV_per_atom": 0.22, "mean_states_per_eV_per_atom_in_ranges_from_the_fermi_level": {"−1.5 to 0 eV": 0.12, "−0.3 to 0 eV": 0.2, "0 to 0.3 eV": 0.25, "0 to 1.5 eV": 0.39}, "shares_at_the_fermi_level_percent": {"Ti 3d": 60, "Ta 5d": 20, "B 2p": 18, "the rest": 2}, "states_at_the_fermi_level_per_eV_per_atom_of_its_element": {"Ti 3d": 0.58, "Ta 5d": 0.39, "B 2p": 0.057}}, "structure": {"cell": {"a": 5.281, "c": 3.247}, "sites": [["Ti", "2c", "1/3", "2/3", 0], ["Ta", "1a", 0, 0, 0], ["B", "6k", 0.3356, 0, 0.5]], "relaxed_in": "r²SCAN", "starting_structure": "a calculated one from the Alexandria database"}, "ground_state": {"method": "r²SCAN", "program": "our DFT code", "energy_above_hull_meV_per_atom": 0, "magnetic_order": "none"}, "notes_on_the_results": {"notes": ["Within 1.5 eV of the Fermi level the density of states, per eV and atom and averaged over about 0.1 eV, is highest (0.58) at the upper end of that range. Within 1.5 eV of the Fermi level it is lowest (0.054) at −0.95 eV."]}, "run_times": {"this_property": ["Our DFT code, r²SCAN single point with density of states (9 atoms, 704 k-points, 3,920-point k-mesh for the density of states): 24 s on 4 vCPUs (AMD EPYC)."]}}